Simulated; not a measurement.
{"formula": "Cu3GeCl2F6", "space_group": "C2/m", "property": "magnetocrystalline anisotropy and orbital moments", "method": {"name": "r²SCAN with spin–orbit coupling, by second variation with a local stand-in for r²SCAN's exchange–correlation kernel in the spins' response", "program": "dft", "known_error": "On 20 ferromagnetic metals in our tests, given their measured structures and orders, it had the measured easy direction for 15 and the anisotropy constant within a factor of two for 10, but another order can reverse its sign."}, "notes": ["These values belong to the calculated collinear order, which may well not be the real one, and another order would have others.", "The finest k-mesh has 2,048 points, with 100 empty bands and a smearing of 0.1 eV.", "An element's sites are numbered as they come in the structure.", "The remaining notes are on the crystal's structure and ground state.", "r²SCAN+U can choose the wrong magnetic order, or give one to a crystal that really has none."], "caution": "The crystal's structure or ground state is in some doubt; see the notes after the results.", "values": {"anisotropy_constant_MJ_per_m3": null}, "structure": {"cell": {"a": 12.076, "b": 5.996, "c": 4.631, "beta": 92.21}, "sites": [["Cu", "2a", 0, 0, 0], ["Cu", "4f", 0.25, 0.25, 0.5], ["Ge", "2d", 0, 0.5, 0.5], ["Cl", "4i", 0.1806, 0, 0.1837], ["F", "4i", 0.3732, 0, 0.6929], ["F", "8j", 0.0578, 0.2831, 0.7327]], "relaxed_in": "r²SCAN+U (U = 3 eV on Cu)", "starting_structure": "a calculated one from the Alexandria database"}, "ground_state": {"method": "r²SCAN+U", "program": "dft", "energy_above_hull_meV_per_atom": 67, "magnetic_order": "ferromagnetic"}, "notes_on_the_results": {"notes": ["None of the figures below is given as a value, since it is an oxide or a halide that comes out as a metal, which is often false and then spoils the anisotropy.", "Spin–orbit coupling is added to the collinear state by second variation. In r²SCAN the spin moments within atomic spheres are Cu1 0.38, Cu2 0.22, Cl 0.04 μB. This calculation leaves out the U, so its moments and gap differ from the ground state's. The net spin moment gives μ₀M = 0.07 T.", "The easiest direction comes out as [0.52 0 1]. Spins along b cost 0.43 meV per magnetic atom more, and along [−0.28 0 1], the hardest, 0.49. The barrier between the first two is K = 0.41 MJ/m³.", "Orbital moments within atomic spheres, in second variation, with the spins along [0.52 0 1] and then along b, and positive where parallel to the atom's spin: Cu1 0.011 and 0.063; Cu2 0.020 and 0.032; Cl 0.000 and −0.003 μB.", "The remaining notes are on the crystal's structure and ground state.", "The crystal comes out as a metal with its U, which suits insulators: a U favours moments, and an order of charges or orbitals that would open a gap can be missed."]}, "run_times": {"this_property": ["r²SCAN single point with force-theorem magnetic anisotropy, 2 runs (12 atoms, 256 k-points, spin-polarised): 63 s and 8.9 min (2,048-point k-mesh for the non-self-consistent bands) on 16 vCPUs (Intel Xeon).", "pymatgen, Ewald sums of magnetic dipoles: 2 s on 4 vCPUs (AMD EPYC).", "Together these used 2.7 vCPU-hours."]}}